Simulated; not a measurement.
{"formula": "NiRu2", "space_group": "Cmcm", "property": "orbital make-up of the electronic states", "method": {"name": "r²SCAN, with Löwdin's projections of the states", "program": "our DFT code", "known_error": "In our tests on 61 crystals, our DFT code and VASP agreed within 0.05 eV on a centre and 1 point on a share nine times in ten, but another choice of orbitals often changes a share by 10 to 60% of itself, and typically moves a centre by 0.1 eV, or by 0.3 for an early metal's d and 0.7 for a metal's p."}, "notes": ["Our DFT code projects the states on free atoms' orbitals, made orthogonal by Löwdin's method, and our own script averages over energy, so counts and shares are approximate.", "A shell's centre is the mean energy of the middle 80% of its filled states, over all its element's atoms, and its marks are the means around their 10% and 90% points. Its count includes its share of the bonds, so a formally empty shell has one too.", "Energies are from the Fermi level, and states are counted down to −12 eV. A shell may have gaps between its marks, so its centre is a mean and needn't be a level. Weight in a distant band can pull a mark far out, and the centre too.", "Densities of states are of both spins, and are converged to about 5%, except beside narrow peaks and in dips. Those at the Fermi level are averaged over about 0.1 eV, so beside a steep edge they take in its tail.", "The rest of the states lies in shells that aren't named, such as most elements' outer s, or in no orbital, as between the atoms. Most metals' empty p shells aren't projected on, so their neighbours' counts and shares take in part of that weight."], "values": {"filled_shells": {"Ni 3d": {"electrons_per_atom": 8.8, "centre_eV": -2.28, "lower_mark_eV": -4.5, "upper_mark_eV": -0.8}, "Ru 4d": {"electrons_per_atom": 7.2, "centre_eV": -3.43, "lower_mark_eV": -5.7, "upper_mark_eV": -0.9}}, "states_at_the_fermi_level_per_eV_per_atom": 1.12, "mean_states_per_eV_per_atom_in_ranges_from_the_fermi_level": {"−1.5 to 0 eV": 1.11, "−0.3 to 0 eV": 1.0, "0 to 0.3 eV": 1.19, "0 to 1.5 eV": 1.21}, "shares_at_the_fermi_level_percent": {"Ru 4d": 64, "Ni 3d": 31, "the rest": 5}, "states_at_the_fermi_level_per_eV_per_atom_of_its_element": {"Ni 3d": 1.03, "Ru 4d": 1.07}}, "structure": {"cell": {"a": 7.911, "b": 4.505, "c": 4.213}, "sites": [["Ni", "4c", 0, 0.1652, 0.25], ["Ru", "8g", 0.1617, 0.6755, 0.25]], "relaxed_in": "r²SCAN", "starting_structure": "a calculated one from the Alexandria database"}, "ground_state": {"method": "r²SCAN", "program": "our DFT code", "energy_above_hull_meV_per_atom": 68, "magnetic_order": "none"}, "notes_on_the_results": {"notes": ["Within 1.5 eV of the Fermi level the density of states, per eV and atom and averaged over about 0.1 eV, is highest (1.49) at the lower end of that range. Within 1.5 eV of the Fermi level it is lowest (0.57) at the upper end of that range."]}, "run_times": {"this_property": ["Our DFT code, r²SCAN single point with density of states (6 atoms, 9×9×9 k-mesh, 4,624-point k-mesh for the density of states): 20 s on 16 vCPUs (AMD EPYC)."]}}